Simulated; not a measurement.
{"formula": "FeNi8", "space_group": "I4/mmm", "property": "surface energy and work function", "of": {"face": "(3 0 1)", "termination": "FeNi8, with FeNi8 at 2.01 Å beneath it as cut"}, "method": {"name": "r²SCAN on a slab", "program": "dft", "known_error": "In our r²SCAN tests on four faces of Fe and Ni, work functions were 0.25 to 1.0 eV too low, and Fe's mean surface energy matched measurement; other magnets' are untested."}, "notes": ["The slab was started in the crystal's magnetic order, and no other was tried at the face.", "The surface stress is rough: in our test on one face of a metal, it went from 0.8 to 1.9 N/m with the mesh and the thickness.", "The moments are sizes, for each element's outermost atoms, however deep those lie. Each is within a sphere whose radius is about 0.4 of its atom's shortest bond, so a change in that bond at the face changes the value by that alone.", "The cut breaks 44.3 Ni–Ni (2.46 to 2.48 Å) and 12.6 Fe–Ni (2.46 to 2.47 Å) bonds per nm², for the two new faces together.", "The slab is bare and stoichiometric. A learned potential (PET-OMat) chose its cut and starting positions, from which r²SCAN relaxed it. A reconstruction may have been missed, and no other thickness was tried.", "The remaining notes are on the crystal's structure and ground state.", "r²SCAN can give a metal moments that are too large, or that the real one lacks, and can choose the wrong order."], "structure": {"cell": {"a": 7.401, "c": 3.489}, "sites": [["Fe", "2a", 0, 0, 0], ["Ni", "8h", 0.3339, 0.3339, 0], ["Ni", "8i", 0.3333, 0, 0]], "relaxed_in": "r²SCAN", "starting_structure": "a calculated one from the Alexandria database", "slab": {"atoms": 54, "thickness_A": 12.1, "surface_cell": {"a": 7.4, "b": 7.4, "gamma": 60.0}}}, "values": {"surface_energy_J_per_m2": 2.22, "work_function_eV": 4.94, "tensile_surface_stress_averaged_over_directions_N_per_m": 2.3, "outer_atoms_move_out_from_slab_middle_A": {"Ni": -0.02, "Fe": -0.01}, "moment_within_spheres_of_topmost_atoms_μB": {"Ni": 0.83, "Fe": 3.21}, "their_moment_within_spheres_in_the_crystal_μB": {"Ni": 0.77, "Fe": 3.11}}, "ground_state": {"method": "r²SCAN", "program": "dft", "energy_above_hull_meV_per_atom": 0, "magnetic_order": "ferromagnetic"}, "run_times": {"this_property": ["The learned potential PET-OMat, first guess at the structure, which DFT may not use (9 atoms): 11 s on 4 vCPUs (AMD EPYC).", "The learned potential PET-OMat, screening and relaxations of candidate slabs, 3 runs (at most 96 atoms): from 30 s (1 face) to 69 s (12 faces) on 16 vCPUs (Intel Xeon), summing to 2.2 min.", "r²SCAN relaxation in a fixed cell, 2 runs (spin-polarised, cell with vacuum, 4 steps): 63 s (18 atoms, 121 k-points) and 1.8 min (54 atoms, 25 k-points) on 16 vCPUs (AMD EPYC).", "r²SCAN single point, 2 runs (spin-polarised, cell with vacuum): 1.7 min (18 atoms, 256 k-points) and 3.6 min (54 atoms, 64 k-points) on 16 vCPUs.", "r²SCAN single point, 2 runs (9 atoms, spin-polarised): 4.0 min (2,112 k-points) and 5.5 min (3,328 k-points) on 4 vCPUs (Intel Xeon).", "r²SCAN relaxation in a fixed cell (27 atoms, 55 k-points, spin-polarised, cell with vacuum, 4 steps): 72 s on 16 vCPUs (Intel Xeon).", "r²SCAN single point, 2 runs (spin-polarised): 50 s (9 atoms, 2,304 k-points) and 52 s (27 atoms, 128 k-points, cell with vacuum) on 16 vCPUs (AMD EPYC).", "Together these used 4.2 vCPU-hours.", "These runs were for 3 cuts of its faces together."]}}